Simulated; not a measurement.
{"formula": "CsNaBi", "space_group": "P-1", "property": "orbital make-up of the electronic states", "method": {"name": "r²SCAN+rVV10, with Löwdin's projections of the states", "program": "our DFT code", "known_error": "In our tests on 61 crystals, our DFT code and VASP agreed within 0.05 eV on a centre and 1 point on a share nine times in ten, but another choice of orbitals often changes a share by 10 to 60% of itself, and typically moves a centre by 0.1 eV, or by 0.3 for an early metal's d and 0.7 for a metal's p."}, "notes": ["Our DFT code projects the states on free atoms' orbitals, made orthogonal by Löwdin's method, and our own script averages over energy, so counts and shares are approximate.", "A shell's centre is the mean energy of the middle 80% of its filled states, over all its element's atoms, and its marks are the means around their 10% and 90% points. Its count includes its share of the bonds, so a formally empty shell has one too.", "Energies are from the valence-band top, and states are counted down to −17 eV. A shell may have gaps between its marks, so its centre is a mean and needn't be a level. Weight in a distant band can pull a mark far out, and the centre too.", "The shares of the highest filled and the lowest empty state are means over any states that are degenerate with them. Those within 0.3 eV can differ, since a flatter band nearby can outweigh that state.", "The empty d shell of Cs isn't projected on, so the other atoms' shares take in part of that weight.", "These states are calculated without spin–orbit coupling, which would split Bi 6p and Cs 5p, and could mix or swap the make-up of the band edges.", "The remaining notes are on the crystal's structure and ground state.", "The ground state's two gaps alone don't show whether spin–orbit coupling has inverted the bands.", "Without spin–orbit coupling, the gap in r²SCAN+rVV10 of a compound of Pb, Bi or Po can be far wider than the real one, as it is in PbTe and Bi₂Te₃.", "With spin–orbit coupling a gap in r²SCAN+rVV10 is usually too narrow, unless the bands are inverted, so it needn't be nearer the real one than the gap without."], "caution": "Some of these results are doubtful; see the notes after them.", "values": {"filled_shells": {"Cs 5p": {"electrons_per_atom": 6.0, "centre_eV": -10.04, "lower_mark_eV": -10.4, "upper_mark_eV": -9.7}, "Bi 6s": {"electrons_per_atom": 1.8, "centre_eV": -9.89, "lower_mark_eV": -10.9, "upper_mark_eV": -9.1}, "Bi 6p": {"electrons_per_atom": 4.3, "centre_eV": -1.2, "lower_mark_eV": -2.2, "upper_mark_eV": -0.3}}, "shares_within_0.3_eV_of_the_valence_band_top_percent": {"Bi 6p": 88, "the rest": 12}, "shares_within_0.3_eV_of_the_conduction_band_bottom_percent": {"Bi 6p": 35, "Bi 6s": 12, "the rest": 53}, "shares_of_the_highest_filled_state_percent": {"Bi 6p": 90, "the rest": 10}, "shares_of_the_lowest_empty_state_percent": {"Bi 6p": 23, "Bi 6s": 15, "the rest": 62}}, "structure": {"cell": {"a": 5.792, "b": 5.756, "c": 8.091, "alpha": 87.15, "beta": 77.34, "gamma": 74.35}, "sites": [["Cs", "2i", 0.212, 0.2588, 0.14], ["Na", "2i", 0.2262, 0.6848, 0.4755], ["Bi", "2i", 0.2956, 0.1446, 0.6505]], "relaxed_in": "r²SCAN+rVV10", "starting_structure": "a calculated one from the Alexandria database"}, "ground_state": {"method": "r²SCAN+rVV10", "program": "our DFT code", "energy_above_hull_meV_per_atom": 50, "magnetic_order": "none"}, "notes_on_the_results": {"notes": ["The highest energy at which Cs 5p holds most of the states is −9.62 eV, and the next band begins 0.30 eV above that.", "The rest of the states lies in shells that aren't named, such as most elements' outer s, or in no orbital, as between the atoms. At the conduction-band bottom it is so large that the named shells are a poor description. Most metals' empty p shells aren't projected on, so their neighbours' counts and shares take in part of that weight."]}, "run_times": {"this_property": ["Our DFT code, r²SCAN+rVV10 single point with density of states (6 atoms, 144 k-points, 700-point k-mesh for the density of states): 37 s on 16 vCPUs (Intel Xeon)."]}}